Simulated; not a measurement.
{"formula": "K3LiNp2O6", "space_group": "C2/m", "property": "band gap", "method": {"name": "HSE06, without phonons or spin–orbit coupling", "program": "dft", "known_error": "We have no test on such magnets, and in our tests on four magnetic dioxides of actinides HSE06 missed the measured gap by 0.3 eV on average."}, "notes": ["Whether the gap is direct is judged in the zone of the magnetic cell, which is 4 times as large as the crystal's primitive cell and folds its bands.", "Spin–orbit coupling, which is left out, splits a partly filled f shell, and may change this gap markedly.", "The remaining notes are on the crystal's structure and ground state.", "A partly filled 5f shell has several states in r²SCAN, and a calculation can end in one that is up to 0.1 eV per atom above the lowest, with another gap and another ranking of the magnetic orders.", "The ground state's moments on neptunium are the spins alone, without the orbital moments that spin–orbit coupling brings. The real moments on neptunium, and their order, may be quite different, or they may vanish.", "r²SCAN puts the filled 5f levels of neptunium too high and the empty ones too low, so the real gap may be much wider than r²SCAN's, as it was by 1.5 to 2 eV in our tests of three dioxides.", "r²SCAN can choose the wrong magnetic order, or give one to a crystal that really has none."], "caution": "The crystal's structure or ground state is in some doubt; see the notes after the results.", "structure": {"cell": {"a": 6.008, "b": 10.462, "c": 6.465, "beta": 107.56}, "sites": [["K", "2a", 0, 0, 0], ["K", "4g", 0, 0.3458, 0], ["Li", "2d", 0, 0.5, 0.5], ["Np", "4h", 0, 0.167, 0.5], ["O", "4i", 0.2072, 0, 0.6863], ["O", "8j", 0.2444, 0.3191, 0.6939]], "relaxed_in": "r²SCAN", "starting_structure": "a calculated one from the Alexandria database"}, "values": {"band_gap_eV": 3.33, "gap_type": "direct", "least_direct_gap_eV": 3.33, "band_gap_with_spin_orbit_eV": null}, "ground_state": {"method": "r²SCAN", "program": "dft", "energy_above_hull_meV_per_atom": 40, "band_gap_eV": 1.34, "band_gap_with_spin_orbit_eV": 1.16, "magnetic_order": "antiferromagnetic"}, "notes_on_the_results": {"notes": ["HSE06 with spin–orbit coupling isn't set up here for magnets. The change that the coupling makes in r²SCAN would leave a gap of 3.15 eV, but what it does to this partly filled shell there needn't hold in HSE06.", "The remaining notes are on the crystal's structure and ground state.", "The ground state's band edges weren't searched for again with spin–orbit coupling, so its gap with that may be too wide."]}, "run_times": {"this_property": ["HSE06 single point with band energies, 2 runs (48 atoms, 12 k-points, bands at 4 k-points, spin-polarised): 69 min to 2.1 h each on 32 vCPUs (Intel Xeon).", "PBEsol+U single point, 2 runs (48 atoms, 4 k-points, spin-polarised): 74 s to 14 min each on 4 vCPUs (Intel Xeon).", "PBEsol+U search for the lowest filling of the orbitals (48 atoms, 4 k-points, spin-polarised, light settings): 7.5 min on 16 vCPUs (Intel Xeon).", "Together these used 106 vCPU-hours."]}}